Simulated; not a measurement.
{"series": "Mo through openings in monolayer 1H-MoTe₂", "what_changes": "the opening", "about": "These values are gathered from the members' own records, and the series may have further members that aren't given here. A pair of members is compared in the methods that have both. The methods disagree on it if two put it in opposite orders, each by more than any stated margin, and it's otherwise too close to tell if one is within that margin. Signs are counted likewise. A percentage is null where the mean size is within the margin. Agreement between methods doesn't show that they're right.", "quantities": [{"quantity": "the barrier for one neutral atom to pass through, from where it lands on the upper face (0 where it falls into the opening; a low one can hide a deep trap, as it leaves out the energy to get away), in eV", "methods_and_checks": ["Plane-wave PAW DFT in our DFT code, on a neutral, free-standing sheet. r²SCAN+rVV10 (in TaS₂ and NbS₂, rev-vdW-DF2) relaxed the minima and paths, which the learned potential PET-MAD-S 1.6 proposed, and the other functionals are single points at its structures. The barriers are unchecked, as we found no measured one for a metal's passage through a known opening. Against related measurements, mostly on supported sheets or bulk crystals, r²SCAN+rVV10 missed two of our marks. Taking a top under the free atom's energy plus 0.3 eV as passable, it gave 4 of 5 reported outcomes (3 of them inferred with DFT's help), but not the only one that was blocked, Au at bilayer silica. For K on graphene it gave a binding 46% (0.46 eV) stronger, and a height just over 7% lower, than those on graphite, against marks of 25% and 7%. It met our marks on 6 bond lengths in graphene's holes (1.2% off on average; 4 are EXAFS fits of N-doped carbon powders) and on adatoms' sites and magnetism (5 of 6 right, but not Co's site). The search can miss a lower path or minimum. A second one, with other random starts and twice the effort, moved 5 of 58 random cases' barriers by over 0.1 eV: one down by 0.4 eV (53%), and four up by 8 to 14%. Another learned potential led DFT to a barrier over 0.1 eV lower in 2 of 27 (by 4 to 5%), and to such a deeper minimum in 1 of 28 (by 7% of its binding). Cells about twice as large moved 10 barriers by 0.05 eV on average (1.5% of their mean, but 45% of the smallest), and their binding energies by up to 7%, though the cases that depend most on the k-mesh weren't among them. In 4 cases VASP, on the same structures, differed by up to 0.02 eV in the barrier (at most 8%) and up to 0.13 eV in the binding energy (29% of that one)."], "members": [{"member": "O in place of one Te of the upper face", "note": "A trap lies on the path, out of which the atom has to climb about 3.8 eV in r²SCAN+rVV10, more than the barrier from above. On the way from below the atom meets a trap, out of which it has to climb about 2.4 eV in r²SCAN+rVV10, more than the barrier from that side.", "r²SCAN+rVV10": 1.5, "HSE06+rVV10": 1.54, "rev-vdW-DF2": 1.29, "RPBE": 1.21}, {"member": "no defect", "note": "A trap lies on the path, out of which the atom has to climb about 4.0 eV in r²SCAN+rVV10, more than the barrier from above. In r²SCAN+rVV10 the cell's moment is 6 μB at the upper landing and 4 at the top, so the barrier assumes that the spin changes freely on the way.", "r²SCAN+rVV10": 1.07, "HSE06+rVV10": 1.02, "rev-vdW-DF2": 0.71, "RPBE": 0.95}, {"member": "one Mo vacancy", "note": "A trap lies on the path, out of which the atom has to climb about 6.9 eV in r²SCAN+rVV10, more than the barrier from above. In r²SCAN+rVV10 the opening holds the atom 8.8 eV more tightly than the perfect sheet does, so getting away costs more than passing.", "r²SCAN+rVV10": 0.25, "HSE06+rVV10": 0.13, "rev-vdW-DF2": 0.36, "RPBE": 0.36}, {"member": "one Te vacancy in the upper face", "note": "In r²SCAN+rVV10 the cell's moment is 0 μB at the upper landing and 4 at the top, so the barrier assumes that the spin changes freely on the way. In r²SCAN+rVV10 the opening holds the atom 3.4 eV more tightly than the perfect sheet does, so getting away costs more than passing.", "r²SCAN+rVV10": 2.28, "HSE06+rVV10": 2.17, "rev-vdW-DF2": 2.5, "RPBE": 2.43}, {"member": "two Te vacancies, one in each face and as close as they can be", "note": "In r²SCAN+rVV10 the opening holds the atom 3.3 eV more tightly than the perfect sheet does, so getting away costs more than passing. The top is a crossing of two electronic states, and not a smooth saddle. Other functionals would put that crossing elsewhere, so their single points there are probably too low.", "r²SCAN+rVV10": 0.83, "HSE06+rVV10": 0.83, "rev-vdW-DF2": 0.81, "RPBE": 0.79}], "agreement": {"margin": 0.1, "all methods": {"on_each_member's_sign": {"agree": 5, "disagree": 0}, "on_each_pair's_order": {"agree": 9, "disagree": 0, "too_close_to_tell": 1}}, "HSE06+rVV10 against r²SCAN+rVV10": {"on_each_member's_sign": {"agree": 5, "disagree": 0}, "on_each_pair's_order": {"agree": 10, "disagree": 0}, "mean_difference": -0.048, "mean_absolute_difference_as_percent_of_the_mean_size": 5.4, "mean_absolute_difference_in_changes_between_members_as_percent_of_their_mean_size": 9.1}, "rev-vdW-DF2 against r²SCAN+rVV10": {"on_each_member's_sign": {"agree": 5, "disagree": 0}, "on_each_pair's_order": {"agree": 9, "disagree": 0, "too_close_to_tell": 1}, "mean_difference": -0.052, "mean_absolute_difference_as_percent_of_the_mean_size": 15.5, "mean_absolute_difference_in_changes_between_members_as_percent_of_their_mean_size": 31.3}, "RPBE against r²SCAN+rVV10": {"on_each_member's_sign": {"agree": 5, "disagree": 0}, "on_each_pair's_order": {"agree": 10, "disagree": 0}, "mean_difference": -0.038, "mean_absolute_difference_as_percent_of_the_mean_size": 12.0, "mean_absolute_difference_in_changes_between_members_as_percent_of_their_mean_size": 23.5}}}, {"quantity": "the atom's binding energy in the deepest minimum that was found at the opening with the sheet's atoms in their places, from the free atom (positive where it binds), in eV", "methods_and_checks": ["Plane-wave PAW DFT in our DFT code, on a neutral, free-standing sheet. r²SCAN+rVV10 (in TaS₂ and NbS₂, rev-vdW-DF2) relaxed the minima and paths, which the learned potential PET-MAD-S 1.6 proposed, and the other functionals are single points at its structures. The barriers are unchecked, as we found no measured one for a metal's passage through a known opening. Against related measurements, mostly on supported sheets or bulk crystals, r²SCAN+rVV10 missed two of our marks. Taking a top under the free atom's energy plus 0.3 eV as passable, it gave 4 of 5 reported outcomes (3 of them inferred with DFT's help), but not the only one that was blocked, Au at bilayer silica. For K on graphene it gave a binding 46% (0.46 eV) stronger, and a height just over 7% lower, than those on graphite, against marks of 25% and 7%. It met our marks on 6 bond lengths in graphene's holes (1.2% off on average; 4 are EXAFS fits of N-doped carbon powders) and on adatoms' sites and magnetism (5 of 6 right, but not Co's site). The search can miss a lower path or minimum. A second one, with other random starts and twice the effort, moved 5 of 58 random cases' barriers by over 0.1 eV: one down by 0.4 eV (53%), and four up by 8 to 14%. Another learned potential led DFT to a barrier over 0.1 eV lower in 2 of 27 (by 4 to 5%), and to such a deeper minimum in 1 of 28 (by 7% of its binding). Cells about twice as large moved 10 barriers by 0.05 eV on average (1.5% of their mean, but 45% of the smallest), and their binding energies by up to 7%, though the cases that depend most on the k-mesh weren't among them. In 4 cases VASP, on the same structures, differed by up to 0.02 eV in the barrier (at most 8%) and up to 0.13 eV in the binding energy (29% of that one)."], "members": [{"member": "O in place of one Te of the upper face", "r²SCAN+rVV10": 3.91, "HSE06+rVV10": 4.5, "rev-vdW-DF2": 4.61, "RPBE": 3.27}, {"member": "no defect", "note": "In its deepest minimum the guest has opened a bond of the sheet, and pushed one Mo 1.7 Å from its site. That minimum still counts, as each atom keeps at least half of its bonds.", "r²SCAN+rVV10": 3.81, "HSE06+rVV10": 4.42, "rev-vdW-DF2": 4.56, "RPBE": 3.27}, {"member": "one Mo vacancy", "r²SCAN+rVV10": 9.87, "HSE06+rVV10": 10.08, "rev-vdW-DF2": 10.58, "RPBE": 9.42}, {"member": "one Te vacancy in the upper face", "r²SCAN+rVV10": 4.48, "HSE06+rVV10": 4.69, "rev-vdW-DF2": 5.24, "RPBE": 4.04}, {"member": "two Te vacancies, one in each face and as close as they can be", "note": "The top is a crossing of two electronic states, and not a smooth saddle. Other functionals would put that crossing elsewhere, so their single points there are probably too low.", "r²SCAN+rVV10": 4.34, "HSE06+rVV10": 4.53, "rev-vdW-DF2": 5.18, "RPBE": 4.01}], "agreement": {"margin": 0.1, "all methods": {"on_each_member's_sign": {"agree": 5, "disagree": 0}, "on_each_pair's_order": {"agree": 7, "disagree": 0, "too_close_to_tell": 3}}, "HSE06+rVV10 against r²SCAN+rVV10": {"on_each_member's_sign": {"agree": 5, "disagree": 0}, "on_each_pair's_order": {"agree": 8, "disagree": 0, "too_close_to_tell": 2}, "mean_difference": 0.362, "mean_absolute_difference_as_percent_of_the_mean_size": 6.9, "mean_absolute_difference_in_changes_between_members_as_percent_of_their_mean_size": 9.6}, "rev-vdW-DF2 against r²SCAN+rVV10": {"on_each_member's_sign": {"agree": 5, "disagree": 0}, "on_each_pair's_order": {"agree": 8, "disagree": 0, "too_close_to_tell": 2}, "mean_difference": 0.752, "mean_absolute_difference_as_percent_of_the_mean_size": 14.2, "mean_absolute_difference_in_changes_between_members_as_percent_of_their_mean_size": 2.6}, "RPBE against r²SCAN+rVV10": {"on_each_member's_sign": {"agree": 5, "disagree": 0}, "on_each_pair's_order": {"agree": 8, "disagree": 0, "too_close_to_tell": 2}, "mean_difference": -0.48, "mean_absolute_difference_as_percent_of_the_mean_size": 9.1, "mean_absolute_difference_in_changes_between_members_as_percent_of_their_mean_size": 5.7}}}]}